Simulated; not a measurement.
{"formula": "EuAl", "space_group": "Pmmn", "property": "Bader charges", "method": {"name": "r²SCAN, with Bader's analysis of the density", "program": "our DFT code", "known_error": "In our tests on over 100 crystals, our DFT code's and VASP's mean charges of an element differed by 0.01 e in the median, and by about 0.3 e at most, in perchlorates, where our DFT code's match a calculation with all the electrons."}, "notes": ["Sites are numbered by element in the order of the structure's list, and are given only where an element's atoms differ by 0.05 e or more.", "A Bader charge is not an oxidation state: in a salt it's usually smaller, and in an alloy it also counts how the atoms share the space.", "Our own script averages the atoms' charges, and gives any maximum of the density on a bond between two like atoms of a non-metal or metalloid to those atoms.", "Electrons between the atoms, as in an electride, count as an atom's unless the density has a maximum there.", "The remaining notes are on the crystal's structure and ground state.", "r²SCAN puts Eu's filled 4f levels too high, which narrows the gap of a compound of divalent Eu or closes it, and its volume can be 5% too small.", "r²SCAN can choose the wrong magnetic order in a metal."], "caution": "The crystal's structure or ground state is in some doubt; see the notes after the results.", "structure": {"origin_choice": 2, "cell": {"a": 5.748, "b": 9.429, "c": 9.945}, "sites": [["Eu", "2a", 0.25, 0.25, 0.0089], ["Eu", "4e", 0.25, 0.0703, 0.4144], ["Eu", "4e", 0.25, 0.5513, 0.8086], ["Al", "2b", 0.25, 0.75, 0.5417], ["Al", "4e", 0.25, 0.6069, 0.1275], ["Al", "4f", 0.008, 0.25, 0.6857]], "relaxed_in": "r²SCAN", "starting_structure": "a calculated one from the Materials Project"}, "values": {"mean_charges_e": {"Eu": 0.97, "Al": -0.97}, "charges_of_unlike_sites_e": {"Eu1": 1.02, "Eu2": 0.97, "Eu3": 0.95, "Al1": -1.39, "Al2": -1.06, "Al3": -0.67}, "mean_basin_volumes_Å3": {"Eu": 24.8, "Al": 29.1}}, "ground_state": {"method": "r²SCAN", "program": "our DFT code", "energy_above_hull_meV_per_atom": 0, "magnetic_order": "ferromagnetic"}, "notes_on_the_results": {"notes": ["The remaining notes are on the crystal's structure and ground state.", "Learned potentials relaxed some other structures of this formula and put them higher, and DFT didn't calculate them, so one may still be lower."]}, "run_times": {"this_property": ["Our DFT code, r²SCAN single point with Bader charges (20 atoms, 168 k-points, spin-polarised): 2.2 min on 16 vCPUs (AMD EPYC)."]}}